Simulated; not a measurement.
{"formula": "Ag5MgCl12", "space_group": "C2/m", "property": "magnetic ground state among collinear orders", "method": {"name": "r²SCAN+rVV10", "program": "dft", "known_error": "On insulators without a U in our tests, it told rightly whether a magnet has a net moment or is an antiferromagnet in 124 of 135, missed measured ordered moments by 0.4 μB on average, and gave an order to 9 of 22 that really have none. Its competing phases and elements may have used any of our builds. Put on one zero, their energies agreed within 0.13 meV per atom in nine of ten, but about one magnetic run in fifty ended in another state."}, "notes": ["The moments are spins alone, and a site's is that within a sphere whose radius is about 0.4 of its atom's shortest bond.", "A label such as Ag1 counts that element's sites, in the structure's order.", "Without a U, the gap in r²SCAN+rVV10 of a compound with moments on an open d shell can be several times too narrow."], "caution": "Some of these results are doubtful; see the notes after them.", "structure": {"cell": {"a": 6.313, "b": 11.602, "c": 11.61, "beta": 101.58}, "sites": [["Ag", "2a", 0, 0, 0], ["Ag", "4g", 0, 0.3332, 0], ["Ag", "4h", 0, 0.1606, 0.5], ["Mg", "2d", 0, 0.5, 0.5], ["Cl", "4i", 0.2385, 0, 0.6293], ["Cl", "4i", 0.3539, 0, 0.127], ["Cl", "8j", 0.1459, 0.1672, 0.8729], ["Cl", "8j", 0.2244, 0.3428, 0.6197]], "relaxed_in": "r²SCAN+rVV10", "starting_structure": "a calculated one from the Alexandria database"}, "values": {"magnetic_order": "ferrimagnetic", "kind_of_order_is_decided_in_this_method": false, "net_moment_μB_per_formula_unit": 1.0, "magnetisation_T": 0.028, "site_moments_μB": {"Ag1": 0.37, "Ag2": 0.38, "Ag3": -0.36, "Cl1": -0.12, "Cl2": 0.23, "Cl3": 0.24, "Cl4": -0.17}, "list_of_orders": [{"order": "the ground state's order (spins opposed in none of the Ag2–Ag2 pairs at 3.69 Å, none of the Ag3–Ag3 pairs at 3.73 Å, all of the Ag2–Ag3 pairs at 6.04 Å and all of the Ag1–Ag3 pairs at 6.10 Å)", "energy_meV_per_magnetic_atom": -2.0}, {"order": "spins opposed in none of the Ag2–Ag2 pairs at 3.69 Å, none of the Ag3–Ag3 pairs at 3.73 Å, half of the Ag2–Ag3 pairs at 6.04 Å and half of the Ag1–Ag3 pairs at 6.10 Å", "energy_meV_per_magnetic_atom": -1.3}, {"order": "spins opposed in none of the Ag2–Ag2 pairs at 3.69 Å, all of the Ag3–Ag3 pairs at 3.73 Å, half of the Ag2–Ag3 pairs at 6.04 Å and half of the Ag1–Ag3 pairs at 6.10 Å", "energy_meV_per_magnetic_atom": 0.0}, {"order": "parallel spins", "energy_meV_per_magnetic_atom": 0}, {"order": "spins opposed in all of the Ag2–Ag2 pairs at 3.69 Å, all of the Ag3–Ag3 pairs at 3.73 Å, half of the Ag2–Ag3 pairs at 6.04 Å and half of the Ag1–Ag3 pairs at 6.10 Å", "energy_meV_per_magnetic_atom": 1.6}]}, "ground_state": {"method": "r²SCAN+rVV10", "program": "dft", "energy_above_hull_meV_per_atom": 46}, "notes_on_the_results": {"notes": ["By their coarse meshes of k-points, the list's energies can be several meV off.", "The magnetic order is undecided, since the lowest states are too close to rank with confidence. One of them has opposed spins and no net moment, and the values are for another. Spins are parallel out to 3.87 Å, and opposed in all of the Ag2–Ag3 pairs at 6.03 Å and in all of the Ag1–Ag3 pairs at 6.10 Å.", "This is the lowest state found from 36 collinear starts. The list's distances and energies, per Ag, are from rougher runs with fewer k-points, on the structure relaxed from parallel spins. With the two compared states relaxed and with the full k-points, this state lies 2.1 meV per Ag below parallel spins. The list leaves out further states, from +2.1 up."]}}